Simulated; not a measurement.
{"formula": "Ba4Pd2Zn3", "space_group": "C2/m", "property": "relaxed structure and formation energy", "method": {"name": "r²SCAN", "program": "dft", "known_error": "On alloys and other crystals with few anions or none in our tests, it missed measured formation enthalpies by 0.05 eV per atom and volumes by 1.5% on average. Its competing phases and elements may have used any of our builds. Put on one zero, their energies agreed within 0.13 meV per atom in nine of ten, but about one magnetic run in fifty ended in another state."}, "notes": ["A learned potential took the relaxation's first steps, and DFT finished it. No distortion of lower symmetry was looked for, except any that an order of spins or orbitals brings, so the crystal may be unstable against one.", "In our tests the cohesive energies of 22 transition metals missed by 0.4 eV per atom on average, and a compound carries its elements' errors in proportion.", "The states at the Fermi level are averaged over about 0.1 eV.", "A label such as Ba1 counts that element's sites, in the structure's order.", "The formation energy is relative to bcc Ba, fcc Pd (ferromagnetic in r²SCAN, unlike the real metal; the moments lower that metal by about 10 meV per Pd atom) and hcp Zn.", "Our list of phases has no other structure of this formula, so none was compared."], "structure": {"cell": {"a": 17.176, "b": 4.27, "c": 7.946, "beta": 110.33}, "sites": [["Ba", "4i", 0.23, 0, 0.1868], ["Ba", "4i", 0.4215, 0, 0.6053], ["Pd", "4i", 0.4187, 0, 0.0468], ["Zn", "2a", 0, 0, 0], ["Zn", "4i", 0.0895, 0, 0.7713]], "relaxed_in": "r²SCAN", "before_relaxation": {"source": "a calculated one from the Alexandria database", "space_group": "C2/m", "cell": {"a": 17.501, "b": 4.252, "c": 8.044, "beta": 109.95}, "sites": [["Ba", "4i", 0.2302, 0, 0.1892], ["Ba", "4i", 0.4253, 0, 0.6138], ["Pd", "4i", 0.414, 0, 0.0421], ["Zn", "2a", 0, 0, 0], ["Zn", "4i", 0.0932, 0, 0.7651]]}}, "values": {"formation_energy_eV_per_atom": -0.372, "energy_above_hull_meV_per_atom": 64, "cohesive_energy_eV_per_atom": 2.68, "band_gap_eV": 0.0, "states_at_fermi_level_per_eV_per_atom": 0.62, "unenhanced_sommerfeld_coefficient_mJ_per_K2_per_mol_of_atoms": 1.46, "density_g_per_cm3": 5.82, "volume_Å3_per_atom": 30.36, "magnetic_order": "antiferromagnetic", "kind_of_order_is_decided_in_this_method": true, "net_moment_μB_per_formula_unit": 0.0, "dimensions_of_bonding": 3, "is_polar": false, "nearest_neighbours_Å": {"Pd–Zn": 2.61, "Ba–Pd": 3.15, "Ba–Zn": 3.34}, "neighbours": {"Ba1": "4 Zn (1 at 3.34, 2 at 3.68 and 1 at 3.71 Å), 3 Pd (2 at 3.35 and 1 at 3.78 Å) and 7 Ba at 3.78 to 4.27 Å", "Ba2": "2 Pd at 3.15 and 3.53 Å, 6 Zn (2 at 3.46, 2 at 3.63 and 2 at 3.64 Å) and 4 Ba (1 at 3.63, 1 at 3.78 and 2 at 4.13 Å)", "Pd": "4 Zn (2 at 2.61 and 2 at 2.65 Å), 1 Pd at 3.13 Å and 5 Ba at 3.15 to 3.78 Å", "Zn1": "4 Pd at 2.65 Å, 2 Zn at 2.76 Å and 6 Ba (4 at 3.64 and 2 at 3.71 Å) [icosahedron]", "Zn2": "2 Pd at 2.61 Å, 1 Zn at 2.76 Å and 7 Ba at 3.34 to 3.68 Å"}, "lowest_mixture_of_other_formulas": [{"formula": "Ba2PdZn", "space_group": "R3m", "share_of_atoms": 0.8, "formation_energy_eV_per_atom": -0.456, "structure_is_from": "OQMD"}, {"formula": "BaZn5", "space_group": "Cmcm", "share_of_atoms": 0.133, "formation_energy_eV_per_atom": -0.26, "structure_is_from": "the Materials Project"}, {"formula": "BaPdZn", "space_group": "P6_3/mmc", "share_of_atoms": 0.067, "formation_energy_eV_per_atom": -0.546, "structure_is_from": "OQMD"}], "energy_above_that_mixture_meV_per_atom": 64}, "notes_on_the_results": {"notes": ["The hull is built from a list of measured and predicted phases of these elements, in the same method. Most of those were relaxed by a learned potential and then loosely by DFT, which in a few left the potential's cell as it was. Unlike the crystal, the competing phases and elements weren't searched for opposed orders of spins that no one atom holds, which could lower some of them.", "Each spin is spread over several atoms or lies between them. The spin density's absolute value adds up to 1.12 μB per formula unit, and the moments within atomic spheres, without their signs, to 0.12. The state that counts as parallel spins has a net moment of 0.53 μB per formula unit, though part of that state's own spin density is opposed, so that its absolute value adds up to 1.03. DFT often gives a metal weak moments that the real one lacks, so this one's may not be real."]}, "run_times": {"relaxation_and_ground_state": ["The learned potential PET-MAD, first guess at the structure, which DFT may not use (9 atoms): 12 s on 4 vCPUs (AMD EPYC).", "r²SCAN single point, 2 runs (9 atoms): 19 s (135 k-points, light settings) and 57 s (36 k-points, spin-polarised) on 4 vCPUs (Intel Xeon).", "r²SCAN single point, 11 runs: from 10 s (9 atoms, 135 k-points, spin-polarised, light settings) to 43 s (18 atoms, 64 k-points, spin-polarised, light settings) on 16 vCPUs (AMD EPYC), summing to 4.1 min.", "r²SCAN relaxation, 3 runs (9 atoms): from 13 s (160 k-points, 4 steps) to 35 s (160 k-points, spin-polarised, 5 steps) on 16 vCPUs (AMD EPYC), summing to 64 s.", "r²SCAN single point, 24 runs (spin-polarised): from 16 s (9 atoms, 64 k-points, light settings) to 20 min (18 atoms, 216 k-points) on 4 vCPUs (Intel Xeon), summing to 1.9 h.", "r²SCAN relaxation (18 atoms, 196 k-points, spin-polarised, 4 steps): 6.8 min on 16 vCPUs (Intel Xeon).", "r²SCAN single point with band energies (18 atoms, 196 k-points, bands at 118 k-points, spin-polarised): 4.6 min on 16 vCPUs (Intel Xeon).", "Together these used 12 vCPU-hours."]}}